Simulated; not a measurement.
{"formula": "LaAu3Sc4O12", "space_group": "Im-3", "property": "electric field gradients and quadrupole couplings", "method": {"name": "r²SCAN", "program": "dft", "known_error": "These runs use's own PAW data, which differ from the ground state's."}, "notes": ["The gradients are for atoms at rest. Vzz is the tensor's principal value of largest size. A coupling is the size of eQVzz/h, for the isotope's tabulated quadrupole moment Q (Stone, IAEA, INDC(NDS)-0833, 2021).", "Spin–orbit coupling is left out, which can move the gradients at and beside Au. In our tests it moved some heavy elements' by next to nothing, and Bi's in Bi₂Se₃ by over half.", "The remaining notes are on the crystal's structure and ground state.", "In our tests on compounds of Rh, Ir, Pd, Pt or Au with oxygen or a halogen, the gap in r²SCAN was typically 30 to 50% narrower than HSE06's, which may itself be too wide."], "caution": "Some of these results are doubtful; see the notes after them.", "structure": {"cell": {"a": 7.845}, "sites": [["La", "2a", 0, 0, 0], ["Au", "6b", 0, 0.5, 0.5], ["Sc", "8c", 0.25, 0.25, 0.25], ["O", "24g", 0, 0.1654, 0.3018]], "relaxed_in": "r²SCAN", "starting_structure": "a calculated one from the Alexandria database"}, "values": {"sites": {"La": {"Vzz_1e21_V_per_m2": 0.0}, "Au": {"Vzz_1e21_V_per_m2": 8.01, "asymmetry": 0.99, "isotope": "197Au", "quadrupole_coupling_size_MHz": 106, "highest_NQR_line_MHz": 61.0}, "Sc": {"Vzz_1e21_V_per_m2": -1.4, "asymmetry": 0.0, "isotope": "45Sc", "quadrupole_coupling_size_MHz": 7.45, "highest_NQR_line_MHz": 1.6}, "O": {"Vzz_1e21_V_per_m2": 11.8, "asymmetry": 0.11, "isotope": "17O", "quadrupole_coupling_size_MHz": 7.29, "highest_NQR_line_MHz": 2.18}}}, "ground_state": {"method": "r²SCAN", "program": "dft", "energy_above_hull_meV_per_atom": 0, "magnetic_order": "none"}, "notes_on_the_results": {"notes": ["By Löwdin's projections in the DFT code, Au's d orbitals hold 9.02 electrons, and dxy + dx²−y² − (dxz + dyz)/2 − dz² is +0.31, with z along the axis of Vzz. These counts move charge from anions to cations, so they compare only between sites with like neighbours, and to about 0.03 electron. A positive imbalance makes Vzz more positive, but uneven p orbitals, which aren't counted, often outweigh it.", "The gradient at Au is less sure than the known error says. Those of linear gold(I) were 11 to 38% too small, and those of square-planar gold(III) up to 1.9 mm/s off, most of all where the measured one is near zero.", "Where the asymmetry is near 1, Vzz's sign and axis say little."]}, "run_times": {"this_property": ["r²SCAN single point with electric field gradients (20 atoms, 6×6×6 k-mesh): 32 s on 4 vCPUs (Intel Xeon).", "r²SCAN single point (20 atoms, 6×6×6 k-mesh): 15 s on 4 vCPUs (AMD EPYC).", "Together these used 3.1 vCPU-minutes."]}}